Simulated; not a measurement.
{"formula": "Sn3GeS4", "space_group": "Pm", "property": "spontaneous polarisation and its reversal", "method": {"name": "r²SCAN+rVV10, with a search for a non-polar structure from which the Berry phase could be followed, at 0 K", "program": "The DFT code, with our own scripts for that search", "known_error": "In our tests on eight crystals a second program repeated the reference's energy within about 4 meV per atom, but those references all had sound paths to their crystals, and lay less than 200 meV per atom above them."}, "notes": ["The reference was relaxed with its symmetry held, and is given with its own axes, origin and order of sites.", "The search went on to far references, which take a large shear, or a shift of over 1.2 Å for some atom or 0.56 Å as a root mean square.", "Of three far references that were found, DFT was given only the one that a learned potential, PET-OMat, chose after relaxing each itself. No value here is the potential's.", "References were sought only in the crystal's primitive cell. An antipolar order that needs a larger cell wasn't tried, and could lie far lower, even below the crystal.", "The values leave out spin–orbit coupling."], "caution": "Some of these results are doubtful; see the notes after them.", "structure": {"cell": {"a": 4.446, "b": 3.87, "c": 11.003, "beta": 90.12}, "sites": [["Sn", "1a", 0, 0, 0], ["Sn", "1a", 0.2444, 0, 0.4868], ["Sn", "1b", 0.4963, 0.5, 0.7304], ["Ge", "1b", 0.7311, 0.5, 0.2333], ["S", "1a", 0.3857, 0, 0.2534], ["S", "1a", 0.8876, 0, 0.7606], ["S", "1b", 0.3904, 0.5, 0.9632], ["S", "1b", 0.8531, 0.5, 0.4478]], "relaxed_in": "r²SCAN+rVV10", "starting_structure": "a calculated one from the Open Quantum Materials Database"}, "values": {"spontaneous_polarisation_μC_per_cm2": null, "switching_barrier_upper_bound_meV_per_atom": null, "polar_well_depth_upper_bound_meV_per_atom": null, "ideal_switching_field_upper_bound_MV_per_cm": null, "reference_energy_above_the_crystal_meV_per_atom": 241, "reference_structure": {"space_group": "P2/m", "cell": {"a": 3.742, "b": 4.618, "c": 10.752, "beta": 92.37}, "sites": [["Sn", "1a", 0, 0, 0], ["Sn", "2n", 0.457, 0.5, 0.7337], ["Ge", "1c", 0, 0, 0.5], ["S", "1e", 0.5, 0.5, 0], ["S", "1f", 0, 0.5, 0.5], ["S", "2m", 0.0252, 0, 0.7433]]}}, "ground_state": {"method": "r²SCAN+rVV10", "program": "dft", "energy_above_hull_meV_per_atom": 15, "magnetic_order": "none"}, "notes_on_the_results": {"notes": ["No polarisation or barrier is given. The reference is a non-polar structure halfway to the reversed crystal, but it has no gap, or one under 0.15 eV, in r²SCAN+rVV10 (whose gaps are usually too narrow). Each atom is taken straight to a nearby place of its kind in the reversed copy, so routes on which a group turns far, and most on which layers slide, aren't tried.", "With no path to it, a reference this high says little of how firmly the crystal is polar, and no depth is given for the polar well.", "A far one, in space group P2/m, lies 315 meV per atom above the crystal. It gives no polarisation, since it has no gap, or one under 0.15 eV, in r²SCAN+rVV10 (whose gaps are usually too narrow).", "The remaining notes are on the crystal's structure and ground state.", "At its size, the gap in r²SCAN+rVV10 is typically 20 to 40% too narrow, by our tests, and can be under half the real one."]}, "run_times": {"this_property": ["r²SCAN+rVV10 relaxation, 2 runs (8 atoms, 50 k-points): 34 s (14 steps) and 41 s (13 steps) on 4 vCPUs (Intel Xeon).", "r²SCAN+rVV10 relaxation, 3 runs (8 atoms): from 13 s (210 k-points, 8 steps) to 31 s (504 k-points, 6 steps) on 16 vCPUs (Intel Xeon), summing to 68 s.", "r²SCAN+rVV10 single point (8 atoms, 480 k-points): 7 s on 16 vCPUs (Intel Xeon).", "The learned potential PET-OMat, screening of polarisation-switching paths (8 atoms, 3 paths): 18 s on 4 vCPUs (AMD EPYC).", "Together these used 26 vCPU-minutes."]}}